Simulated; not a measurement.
{"formula": "Nd3IrO7", "space_group": "Pm", "property": "magnetic ground state among collinear orders", "method": {"name": "r²SCAN", "program": "our DFT code", "known_error": "On insulators without a U in our tests, it told rightly whether a magnet has a net moment or is an antiferromagnet in 124 of 135, missed measured ordered moments by 0.4 μB on average, and gave an order to 9 of 22 that really have none. Its competing phases and elements may have used one too. Put on one zero, their energies agreed within 0.13 meV per atom in nine of ten, but about one magnetic run in fifty ended in another state."}, "notes": ["The moments are spins alone, and a site's is that within a sphere whose radius is about 0.4 of its atom's shortest bond. That holds only a third to three quarters of a 4d or 5d ion's spin.", "A label such as O6 counts that element's sites, in the structure's order.", "The values with spin–orbit coupling rest on a further run, with no atom moved and the spins started along c. All the others leave it out. That run, and the one without it on the same k-points, are VASP's in r²SCAN, since our DFT code can't add it with our PAW files that hold 4f electrons in the core. VASP's hold them there too.", "The crystal's structure is within 0.1 Å of space group Amm2.", "Nd is calculated as trivalent, with its 4f electrons held in the core, so their moment and levels are left out. Its PAW file is pslibrary's, regenerated with an added f projector that was set by agreement with VASP.", "The ground state's values with spin–orbit coupling are our DFT code's without it, plus the changes that VASP finds in r²SCAN, since our DFT code can't add it with our PAW files that hold 4f electrons in the core.", "The magnetic orders were compared without spin–orbit coupling, which is strong on Ir, and can change which is lowest."], "caution": "Some of these results are doubtful; see the notes after them.", "values": {"magnetic_order_without_4f_moments": "antiferromagnetic", "kind_of_order_is_decided_in_this_method": true, "net_moment_without_4f_moments_μB_per_formula_unit": 0.0, "site_moments_without_4f_moments_μB": {"Ir": [0.8, -0.8], "O6": [0.08, -0.08], "O10": [0.06, -0.06], "O7": [0.11, -0.11], "O8": [0.24, -0.24], "O9": [0.14, -0.14]}, "with_spin_orbit": {"sizes_of_spin_moments_without_4f_moments_μB": {"Ir": 0.71, "O": {"from": 0.0, "to": 0.22}}}, "without_it_on_the_same_k_points": {"sizes_of_spin_moments_without_4f_moments_μB": {"Ir": 0.81, "O": {"from": 0.0, "to": 0.24}}}, "list_of_orders_from_another_structure_or_filling": [{"order": "spins opposed in all of the Ir–Ir pairs at 3.76 Å and half at 6.63 Å", "energy_meV_per_magnetic_atom": -15.8}, {"order": "spins opposed in all of the Ir–Ir pairs at 3.76 Å and all at 6.63 Å", "energy_meV_per_magnetic_atom": -14.0}, {"order": "spins opposed in all of the Ir–Ir pairs at 3.76 Å and none at 6.63 Å", "energy_meV_per_magnetic_atom": -12.3}, {"order": "the ground state's order (spins opposed in half of the Ir–Ir pairs at 3.76 Å and half at 6.63 Å)", "energy_meV_per_magnetic_atom": -11.2}, {"order": "parallel spins", "energy_meV_per_magnetic_atom": 0}]}, "structure": {"cell": {"a": 6.606, "b": 7.492, "c": 6.698, "beta": 110.81}, "sites": [["Nd", "1a", 0, 0, 0], ["Nd", "1a", 0.4352, 0, 0.5621], ["Nd", "1b", 0.0528, 0.5, 0.1584], ["Nd", "1b", 0.6064, 0.5, 0.6171], ["Nd", "2c", 0.5565, 0.2473, 0.1203], ["Ir", "2c", 0.0186, 0.2515, 0.5791], ["O", "1a", 0.1075, 0, 0.6736], ["O", "1a", 0.3678, 0, 0.1992], ["O", "1a", 0.6266, 0, 0.9233], ["O", "1b", 0.4219, 0.5, 0.2477], ["O", "1b", 0.6735, 0.5, 0.9757], ["O", "1b", 0.922, 0.5, 0.4829], ["O", "2c", 0.0653, 0.2918, 0.8829], ["O", "2c", 0.3128, 0.2959, 0.6135], ["O", "2c", 0.7093, 0.2095, 0.5226], ["O", "2c", 0.9519, 0.2114, 0.2642]], "relaxed_in": "r²SCAN", "starting_structure": "a calculated one from the Materials Project"}, "ground_state": {"method": "r²SCAN", "program": "our DFT code", "energy_above_hull_meV_per_atom": 10}, "notes_on_the_results": {"notes": ["By their coarse meshes of k-points, the list's energies can be several meV off.", "The runs in the list of orders had another structure, spin state or filling of the orbitals than the ground state, so their energies don't measure the coupling of its spins.", "The crystal's relaxation began in space group Cmcm with 22 atoms in the primitive cell, and didn't keep that symmetry.", "The crystal lies 10 meV per atom above another structure of this formula, one from the Materials Project in space group P2_1/c.", "Spins are parallel out to 3.72 Å, and opposed in all of the Ir–Ir pairs at 3.77 Å. The spins form (011) layers 2.4 Å apart, two up and two down.", "This is the lowest state found from ten collinear starts. The list's distances and energies, per Ir, are from rougher runs with fewer k-points, on the structure to which parallel spins first relaxed. With the two compared states relaxed and with the full k-points, this state lies 10.2 meV per Ir below parallel spins. The order that is lowest in the list ends 24 meV per Ir above this one. It seems to lack the change of structure that this one has. So that difference may be no coupling of the spins, and the pattern of the opposed spins is in doubt. The list leaves out further states, from −9.8 up.", "Parallel spins gain 31 meV per Ir by a distortion that changes the crystal's symmetry, to which an opposed order led, and the comparison allows for that.", "The ground state's band edges weren't searched for again with spin–orbit coupling, so its gap with that may be too wide.", "Without a U, the gap in r²SCAN of a compound with moments on an open d shell can be several times too narrow.", "By the formula's charges, its Ir has four 5d electrons, and in an octahedron spin–orbit coupling usually leaves such an ion with no moment (J = 0). So the real crystal may well have no moments on Ir, and no order of them. In our tests K₂OsBr₆ and Ba₂YIrO₆ kept their moments even with the coupling, though both are really non-magnetic (Warzanowski et al., doi:10.1103/PhysRevB.108.125120, 2023; and Hammerath et al., arXiv:1707.06027, 2017)."]}}